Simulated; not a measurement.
{"formula": "Ta5VMn4", "space_group": "P4/mmm", "property": "orbital make-up of the electronic states", "method": {"name": "r²SCAN, with Löwdin's projections of the states", "program": "our DFT code", "known_error": "In our tests on 61 crystals, our DFT code and VASP agreed within 0.05 eV on a centre and 1 point on a share nine times in ten, but another choice of orbitals often changes a share by 10 to 60% of itself, and typically moves a centre by 0.1 eV, or by 0.3 for an early metal's d and 0.7 for a metal's p."}, "notes": ["Our DFT code projects the states on free atoms' orbitals, made orthogonal by Löwdin's method, and our own script averages over energy, so counts and shares are approximate.", "A shell's centre is the mean energy of the middle 80% of its filled states, over all its element's atoms, and its marks are the means around their 10% and 90% points. Its count includes its share of the bonds, so a formally empty shell has one too.", "Energies are from the Fermi level, and states are counted down to −12 eV, or −17 for Ta 5d and V 3d. A shell may have gaps between its marks, so its centre is a mean and needn't be a level. Weight in a distant band can pull a mark far out, and the centre too.", "Densities of states are of both spins, and are converged to about 5%, except beside narrow peaks and in dips. Those at the Fermi level are averaged over about 0.1 eV, so beside a steep edge they take in its tail.", "The rest of the states lies in shells that aren't named, such as most elements' outer s, or in no orbital, as between the atoms. Most metals' empty p shells aren't projected on, so their neighbours' counts and shares take in part of that weight.", "These states are calculated without spin–orbit coupling, which would split Ta 5d.", "The remaining notes are on the crystal's structure and ground state.", "r²SCAN can give a metal moments that are too large, or that the real one lacks, and can choose the wrong order."], "structure": {"cell": {"a": 3.055, "c": 15.477}, "sites": [["Ta", "1a", 0, 0, 0], ["Ta", "2g", 0, 0, 0.1964], ["Ta", "2g", 0, 0, 0.3927], ["V", "1d", 0.5, 0.5, 0.5], ["Mn", "2h", 0.5, 0.5, 0.0981], ["Mn", "2h", 0.5, 0.5, 0.2945]], "relaxed_in": "r²SCAN", "starting_structure": "a calculated one from the Alexandria database"}, "values": {"filled_shells": {"Ta 5d": {"electrons_per_atom": 4.0, "centre_eV": -2.62, "lower_mark_eV": -4.4, "upper_mark_eV": -1.0}, "V 3d": {"electrons_per_atom": 3.9, "centre_eV": -1.5, "lower_mark_eV": -3.4, "upper_mark_eV": -0.4}, "Mn 3d": {"electrons_per_atom": 6.0, "centre_eV": -1.87, "lower_mark_eV": -3.7, "upper_mark_eV": -0.8}}, "states_at_the_fermi_level_per_eV_per_atom": 0.41, "mean_states_per_eV_per_atom_in_ranges_from_the_fermi_level": {"−1.5 to 0 eV": 1.21, "−0.3 to 0 eV": 0.45, "0 to 0.3 eV": 0.4, "0 to 1.5 eV": 0.89}, "shares_at_the_fermi_level_percent": {"Mn 3d": 29, "Ta 5d": 27, "V 3d": 26, "the rest": 18}, "states_at_the_fermi_level_per_eV_per_atom_of_its_element": {"Ta 5d": 0.22, "V 3d": 1.06, "Mn 3d": 0.3}}, "ground_state": {"method": "r²SCAN", "program": "our DFT code", "energy_above_hull_meV_per_atom": 32, "magnetic_order": "antiferromagnetic"}, "notes_on_the_results": {"notes": ["Within 1.5 eV of the Fermi level the density of states, per eV and atom and averaged over about 0.1 eV, is highest (2.17) at +1.25 eV. Within 1.5 eV of the Fermi level it is lowest (0.36) at +0.60 eV."]}, "run_times": {"this_property": ["Our DFT code, r²SCAN single point with density of states, 2 runs (20 atoms, 1,125-point k-mesh for the density of states, spin-polarised): 81 s (192 k-points) and 2.1 min (676 k-points) on 16 vCPUs (AMD EPYC)."]}}